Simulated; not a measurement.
{"property": "migration barrier, by several methods", "host": "La2O3", "host_structure": "hexagonal", "defect": "interstitial Ca", "charge": 2, "unpaired_electrons": 0, "definition": "The highest point of the lowest path that was found on which the guest can travel without end in at least one direction, counted from the defect's lowest form (a form is a relaxed local minimum), at a fixed charge and spin. As for diffusion in equilibrium, the path needn't pass through that form, though a guest that starts there has to get out of it first. The guest may take a host atom's site while that atom stays beside it (within 3.3 Å for the lowest form, unless the path has a lower one, and about 4.7 Å on the way, or 0.3 Å more in the larger cell). It leaves out the energy to form the defect, and any trapping at others. That path is r²SCAN's, for travel within the (0 0 1) plane. Only this charge was tried. It needn't be the stable one at a given Fermi level.", "in_every_method": "The structures are r²SCAN's, in fixed supercells on the host's r²SCAN lattice, and the other methods' values are at those. A method shares the doubts of those that it builds on. There is no zero-point, thermal or spin–orbit term, and the two functionals have no added dispersion term. The values are for supercells with no spin polarisation, and a state with opposite moments on two parts of the defect can be lower. A charged cell has a uniform background, and no correction, which would nearly cancel in a barrier.", "check_against_measurements": "The only measured barriers of interstitials in oxides were of H, Li and He in TiO₂, SnO₂ and In₂O₃. The methods agreed far better with each other than with those. The search can miss a lower form or path, which no later method would mend, and a measured barrier can include trapping or be along a harder direction.", "methods": [{"method": "r²SCAN", "program": "dft", "how": "Plane-wave PAW DFT, on the host's r²SCAN lattice, with the supercell fixed and all atoms free. Forms were relaxed from many starts and joined by climbing-image elastic bands, in r²SCAN at 420 eV, in 90 sites with one mean-value k-point. The search then went on from its low forms and hops in 240 sites with the Γ point. In all it took 73 relaxations and 60 bands in r²SCAN. r²SCAN's barrier is from single points on the deciding structures, at 520 eV with one mean-value k-point. Those runs were made earlier, and aren't among the times below.", "known_error": "It missed 5 measured barriers in oxides by 0.42 eV on average (at worst 1.16 too low).", "barrier_eV": 1.44}, {"method": "HSE06", "program": "dft", "how": "r²SCAN's value, plus the change from r²SCAN to HSE06 in self-consistent single points, in 90 sites at 520 eV with one mean-value k-point.", "known_error": "It missed 5 measured barriers in oxides by 0.44 eV on average (at worst 1.17 too low).", "barrier_eV": 1.34}, {"method": "RPA+ on r²SCAN's orbitals", "program": "dft", "how": "r²SCAN's value, plus the change from r²SCAN to exact exchange with random-phase correlation and a local short-range correction, evaluated once on r²SCAN's orbitals. That is for the whole cell of 90 sites at 500 eV, without the cores' correlation, at the one k-point (½, ½, 0).", "known_error": "It missed 5 measured barriers in oxides by 0.47 eV on average (at worst 1.16 too low). Another k-point moved its change by up to 0.24 eV in a test with a small gap, and by 0.03 or less in four others.", "barrier_eV": 1.65, "each_run_with_its_scf": ["31.7 minutes on 32 vCPUs, with 27 GiB", "26.3 minutes on 32 vCPUs, with 27 GiB"]}, {"method": "RPA+ on HSE06's orbitals", "program": "dft", "how": "HSE06's value, plus the change from HSE06 to exact exchange with random-phase correlation and a local short-range correction, evaluated once on HSE06's orbitals. That is for the whole cell of 90 sites at 500 eV, without the cores' correlation, at the one k-point (½, ½, 0).", "known_error": "It missed 5 measured barriers in oxides by 0.47 eV on average (at worst 1.16 too low). Other k-points moved its change by up to 0.05 eV in five hops in Si and Ge.", "barrier_eV": 1.64, "each_run_with_its_scf": ["39.8 minutes on 32 vCPUs, with 43 GiB", "43.5 minutes on 32 vCPUs, with 43 GiB"]}, {"method": "CCSD(T) embedded in RPA+", "program": "dft", "how": "The value in RPA+ on HSE06's orbitals, plus the change when coupled cluster with singles, doubles and perturbative triples replaces it for a region around the defect, in the same cell and at the same k-point. It keeps about 8 to 11 virtual natural orbitals for each occupied one, with an MP2 correction for more. The rest of the crystal stays in RPA+.", "known_error": "It missed 5 measured barriers in oxides by 0.46 eV on average (at worst 1.13 too low). A larger region or more virtual orbitals moved it by up to 0.03 eV in five simple closed-shell hops.", "why_null": "It wasn't run, since a region of whole shells, with all the nearest neighbours of the atoms that change, would have over about 48 occupied orbitals, the limit that was set for these machines' memory.", "barrier_eV": null}], "structures": {"about": "r²SCAN's places in the smaller cell, in Å, of the atoms near the change, at the minimum and then at the saddle, where like atoms are paired by nearness. The saddle needn't lie beside the minimum, so the arrows needn't show a single hop, and an atom's periodic image may be nearer to the guest than the place that is shown.", "unit_cell_ang": [[3.936, 0.0, 0.0], [-1.968, 3.408, 0.0], [0.0, 0.0, 6.124]], "supercell_ang": [[-5.904, 10.225, 0.0], [-5.904, -10.225, 0.0], [0.0, 6.817, 12.248]], "atoms": ["Ca 0.00 0.00 0.00 → 0.99 -1.70 0.01", "O 0.00 -2.18 -0.91 → 0.12 -2.20 -1.90", "O 1.89 -1.09 0.91 → 1.85 -1.20 1.93", "La 0.00 -2.43 1.72 → -0.24 -2.41 2.43", "La 2.11 -1.22 -1.72 → 2.21 -1.00 -2.42", "O 0.00 -4.56 0.87 → 0.13 -4.03 0.74", "O 3.95 -2.28 -0.86 → 3.43 -2.13 -0.72", "O 3.93 -0.05 -3.03 → 4.15 0.12 -2.99", "O -1.92 -3.42 3.03 → -2.18 -3.53 3.01", "O -1.89 1.09 -0.91 → -1.97 1.10 -0.91", "O 1.89 1.09 -0.91 → 1.84 0.63 -0.72", "O 0.00 2.18 0.91 → 0.04 2.26 0.93", "O -1.89 -1.09 0.91 → -1.46 -1.28 0.74", "La -2.11 -1.22 -1.71 → -2.01 -1.13 -1.65", "La 3.91 -2.26 1.55 → 3.98 -2.28 1.67", "La 0.00 -4.52 -1.55 → -0.01 -4.58 -1.65", "La 2.11 1.22 1.72 → 1.98 1.18 1.67", "O 2.01 -3.38 -3.03 → 2.30 -3.55 -3.23", "O 1.92 -3.42 3.03 → 1.93 -3.77 3.25", "O 1.97 -1.14 -5.23 → 2.04 -1.10 -5.01", "O 0.00 -2.27 5.23 → -0.06 -2.31 5.03", "La 1.95 -1.13 4.60 → 2.01 -1.11 4.57", "La 0.00 -2.25 -4.59 → -0.04 -2.29 -4.55", "O 0.00 0.00 -3.07 → 0.04 0.36 -3.23", "O 0.00 0.00 3.07 → -0.33 0.15 3.25", "O 3.93 0.04 3.03 → 4.11 0.10 3.11", "O -2.01 -3.38 -3.03 → -2.14 -3.50 -3.09", "La -2.11 1.22 1.72 → -1.93 1.07 1.53", "La 0.00 2.43 -1.71 → 0.04 2.21 -1.51", "La -1.95 -1.13 4.60 → -2.05 -0.97 4.70", "La 3.96 -2.28 -4.60 → 4.03 -2.43 -4.68", "La 0.00 -4.57 4.60 → 0.10 -4.70 4.70", "La 1.95 1.13 -4.59 → 1.87 1.30 -4.68"]}, "run_times": ["r²SCAN single point, in the DFT code, 2 runs (91 atoms): 15 to 18 s each on 16 vCPUs (AMD EPYC).", "HSE06 single point, in the DFT code, 2 runs (91 atoms): 73 to 79 s each on 16 vCPUs (AMD EPYC).", "RPA+ single point on r²SCAN's orbitals, in the DFT code, 2 runs (91 atoms): 1,580 to 1,903 s each on 32 vCPUs (AMD EPYC).", "RPA+ single point on HSE06's orbitals, in the DFT code, 2 runs (91 atoms): 2,390 to 2,612 s each on 32 vCPUs (AMD EPYC)."]}